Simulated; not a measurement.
{"formula": "In2O3", "space_group": "Pbca", "property": "infrared spectrum", "method": {"name": "r²SCAN, from the harmonic vibrations at Γ and the Born charges", "program": "dft", "known_error": "In our tests of r²SCAN on 200 measured infrared and Raman lines of 41 crystals, half of the frequencies were within 1.6% and nine in ten within 7%, soft ones worst, but no intensity was compared with a measurement."}, "notes": ["By symmetry, the optical modes are 15Ag + 15B1g + 15B2g + 15B3g, seen in Raman spectra alone; 14B1u + 14B2u + 14B3u, seen in infrared spectra alone; and 15Au, seen in neither.", "Only a few kinds of bond are examined in naming a mode's motion, so it may also stretch others.", "The lines are at their harmonic, transverse frequencies. Stability away from Γ wasn't calculated. Intensities are areas, averaged over directions and for a mole of the formula as it's written. A relative one has the largest as 100, and is null where symmetry forbids the line. Brackets give the direction of the field that is absorbed. Only the main shares of the kinetic energy are given.", "The remaining notes are on the crystal's structure and ground state.", "A real form can lie above another if it is made at high pressure or temperature. DFT can also misrank two forms, as r²SCAN puts rutile above anatase, and hcp Co above bcc.", "The gap of an oxide of Zn, Cd, In or tetravalent Sn in r²SCAN is often half the real one."], "caution": "Some of these results are doubtful; see the notes after them.", "structure": {"cell": {"a": 5.515, "b": 5.701, "c": 15.948}, "sites": [["In", "8c", 0.0001, 0.2026, 0.0707], ["In", "8c", 0.0025, 0.2432, 0.8182], ["O", "8c", 0.141, 0.1218, 0.2018], ["O", "8c", 0.1468, 0.6588, 0.5523], ["O", "8c", 0.2058, 0.5246, 0.8753]], "relaxed_in": "r²SCAN", "starting_structure": "a calculated one from the Materials Project"}, "values": {"infrared_active_lines": 42, "strongest_line_cm-1": 286, "its_intensity_km_per_mol": 554, "total_intensity_km_per_mol": 3412, "highest_polar_longitudinal_frequency_cm-1": 614, "lines": [{"frequency_cm-1": 62, "symmetry": "Ag", "relative_intensity": null, "raman_active": true, "kinetic_energy": "In 85%"}, {"frequency_cm-1": 63, "symmetry": "B1u (∥ c)", "relative_intensity": 0, "raman_active": false, "kinetic_energy": "In 85%"}, {"frequency_cm-1": 66, "symmetry": "B1g", "relative_intensity": null, "raman_active": true, "kinetic_energy": "In 85%"}, {"frequency_cm-1": 68, "symmetry": "Au", "relative_intensity": null, "raman_active": false, "kinetic_energy": "In 85%"}, {"frequency_cm-1": 92, "symmetry": "B3g", "relative_intensity": null, "raman_active": true, "kinetic_energy": "In 88%"}, {"frequency_cm-1": 105, "symmetry": "B2g", "relative_intensity": null, "raman_active": true, "kinetic_energy": "In 94%"}, {"frequency_cm-1": 105, "symmetry": "Ag", "relative_intensity": null, "raman_active": true, "kinetic_energy": "In 93%"}, {"frequency_cm-1": 108, "symmetry": "Au", "relative_intensity": null, "raman_active": false, "kinetic_energy": "In 92%"}, {"frequency_cm-1": 111, "symmetry": "B2g", "relative_intensity": null, "raman_active": true, "kinetic_energy": "In 89%"}, {"frequency_cm-1": 113, "symmetry": "B3g", "relative_intensity": null, "raman_active": true, "kinetic_energy": "In 87%"}, {"frequency_cm-1": 117, "symmetry": "B2u (∥ b)", "relative_intensity": 0, "raman_active": false, "kinetic_energy": "In 85%"}, {"frequency_cm-1": 123, "symmetry": "B3u (∥ a)", "relative_intensity": 0, "raman_active": false, "kinetic_energy": "In 95%"}, {"frequency_cm-1": 124, "symmetry": "B2u (∥ b)", "relative_intensity": 1, "raman_active": false, "kinetic_energy": "In 95%"}, {"frequency_cm-1": 129, "symmetry": "B1g", "relative_intensity": null, "raman_active": true, "kinetic_energy": "In 97%"}, {"frequency_cm-1": 131, "symmetry": "B3g", "relative_intensity": null, "raman_active": true, "kinetic_energy": "In 94%"}, {"frequency_cm-1": 142, "symmetry": "B3u (∥ a)", "relative_intensity": 0, "raman_active": false, "kinetic_energy": "In 95%"}, {"frequency_cm-1": 145, "symmetry": "B2g", "relative_intensity": null, "raman_active": true, "kinetic_energy": "In 96%"}, {"frequency_cm-1": 146, "symmetry": "Au", "relative_intensity": null, "raman_active": false, "kinetic_energy": "In 97%"}, {"frequency_cm-1": 146, "symmetry": "B2u (∥ b)", "relative_intensity": 0, "raman_active": false, "kinetic_energy": "In 94%"}, {"frequency_cm-1": 147, "symmetry": "B1g", "relative_intensity": null, "raman_active": true, "kinetic_energy": "In 97%"}, {"frequency_cm-1": 151, "symmetry": "Ag", "relative_intensity": null, "raman_active": true, "kinetic_energy": "In 94%"}, {"frequency_cm-1": 151, "symmetry": "B3u (∥ a)", "relative_intensity": 0, "raman_active": false, "kinetic_energy": "In 94%"}, {"frequency_cm-1": 152, "symmetry": "B1u (∥ c)", "relative_intensity": 1, "raman_active": false, "kinetic_energy": "In 96%"}, {"frequency_cm-1": 155, "symmetry": "Au", "relative_intensity": null, "raman_active": false, "kinetic_energy": "In 96%"}, {"frequency_cm-1": 166, "symmetry": "B3u (∥ a)", "relative_intensity": 0, "raman_active": false, "kinetic_energy": "In 97%"}, {"frequency_cm-1": 169, "symmetry": "B1g", "relative_intensity": null, "raman_active": true, "kinetic_energy": "In 96%"}, {"frequency_cm-1": 170, "symmetry": "Ag", "relative_intensity": null, "raman_active": true, "kinetic_energy": "In 96%"}, {"frequency_cm-1": 170, "symmetry": "B2g", "relative_intensity": null, "raman_active": true, "kinetic_energy": "In 97%"}, {"frequency_cm-1": 171, "symmetry": "B3g", "relative_intensity": null, "raman_active": true, "kinetic_energy": "In 96%"}, {"frequency_cm-1": 175, "symmetry": "Au", "relative_intensity": null, "raman_active": false, "kinetic_energy": "In 96%"}, {"frequency_cm-1": 176, "symmetry": "B1u (∥ c)", "relative_intensity": 0, "raman_active": false, "kinetic_energy": "In 98%"}, {"frequency_cm-1": 183, "symmetry": "Ag", "relative_intensity": null, "raman_active": true, "kinetic_energy": "In 84%, O 16%"}, {"frequency_cm-1": 188, "symmetry": "B2u (∥ b)", "relative_intensity": 2, "raman_active": false, "kinetic_energy": "In 92%"}, {"frequency_cm-1": 190, "symmetry": "B1u (∥ c)", "relative_intensity": 0, "raman_active": false, "kinetic_energy": "In 95%"}, {"frequency_cm-1": 192, "symmetry": "B2g", "relative_intensity": null, "raman_active": true, "kinetic_energy": "In 97%"}, {"frequency_cm-1": 197, "symmetry": "B3g", "relative_intensity": null, "raman_active": true, "kinetic_energy": "In 93%"}, {"frequency_cm-1": 202, "symmetry": "B1g", "relative_intensity": null, "raman_active": true, "kinetic_energy": "In 96%"}, {"frequency_cm-1": 220, "symmetry": "Ag", "relative_intensity": null, "raman_active": true, "kinetic_energy": "In 95%"}, {"frequency_cm-1": 223, "symmetry": "Au", "relative_intensity": null, "raman_active": false, "kinetic_energy": "In 99%"}, {"frequency_cm-1": 237, "symmetry": "B2g", "relative_intensity": null, "raman_active": true, "kinetic_energy": "In 93%"}, {"frequency_cm-1": 241, "symmetry": "B3g", "relative_intensity": null, "raman_active": true, "kinetic_energy": "In 90%"}, {"frequency_cm-1": 244, "symmetry": "B2u (∥ b)", "relative_intensity": 0, "raman_active": false, "kinetic_energy": "In 95%"}, {"frequency_cm-1": 244, "symmetry": "B1g", "relative_intensity": null, "raman_active": true, "kinetic_energy": "In 90%"}, {"frequency_cm-1": 245, "symmetry": "B3u (∥ a)", "relative_intensity": 5, "raman_active": false, "kinetic_energy": "In 80%, O 20%"}, {"frequency_cm-1": 254, "symmetry": "B1u (∥ c)", "relative_intensity": 9, "raman_active": false, "kinetic_energy": "In 70%, O 30%"}, {"frequency_cm-1": 267, "symmetry": "B1u (∥ c)", "relative_intensity": 53, "raman_active": false, "kinetic_energy": "O 82%, In 18%"}, {"frequency_cm-1": 272, "symmetry": "Ag", "relative_intensity": null, "raman_active": true, "kinetic_energy": "O 98%"}, {"frequency_cm-1": 275, "symmetry": "B3u (∥ a)", "relative_intensity": 27, "raman_active": false, "kinetic_energy": "O 75%, In 25%"}, {"frequency_cm-1": 276, "symmetry": "B2u (∥ b)", "relative_intensity": 0, "raman_active": false, "kinetic_energy": "O 96%"}, {"frequency_cm-1": 276, "symmetry": "B1g", "relative_intensity": null, "raman_active": true, "kinetic_energy": "O 96%"}, {"frequency_cm-1": 278, "symmetry": "B3g", "relative_intensity": null, "raman_active": true, "kinetic_energy": "O 94%"}, {"frequency_cm-1": 284, "symmetry": "Ag", "relative_intensity": null, "raman_active": true, "kinetic_energy": "O 92%"}, {"frequency_cm-1": 286, "symmetry": "B2u (∥ b)", "relative_intensity": 100, "raman_active": false, "kinetic_energy": "O 86%"}, {"frequency_cm-1": 288, "symmetry": "B2g", "relative_intensity": null, "raman_active": true, "kinetic_energy": "O 91%"}, {"frequency_cm-1": 295, "symmetry": "B1u (∥ c)", "relative_intensity": 17, "raman_active": false, "kinetic_energy": "O 73%, In 27%"}, {"frequency_cm-1": 302, "symmetry": "B3g", "relative_intensity": null, "raman_active": true, "kinetic_energy": "O 89%"}, {"frequency_cm-1": 309, "symmetry": "Au", "relative_intensity": null, "raman_active": false, "kinetic_energy": "O 93%"}, {"frequency_cm-1": 316, "symmetry": "B1u (∥ c)", "relative_intensity": 17, "raman_active": false, "kinetic_energy": "O 94%"}, {"frequency_cm-1": 319, "symmetry": "Ag", "relative_intensity": null, "raman_active": true, "kinetic_energy": "O 80%, In 20%"}, {"frequency_cm-1": 320, "symmetry": "Au", "relative_intensity": null, "raman_active": false, "kinetic_energy": "O 95%"}, {"frequency_cm-1": 324, "symmetry": "B1g", "relative_intensity": null, "raman_active": true, "kinetic_energy": "O 86%"}, {"frequency_cm-1": 324, "symmetry": "B3u (∥ a)", "relative_intensity": 17, "raman_active": false, "kinetic_energy": "O 96%"}, {"frequency_cm-1": 329, "symmetry": "B3g", "relative_intensity": null, "raman_active": true, "kinetic_energy": "O 92%", "motion": "stretches In–O"}, {"frequency_cm-1": 336, "symmetry": "B2u (∥ b)", "relative_intensity": 24, "raman_active": false, "kinetic_energy": "O 89%"}, {"frequency_cm-1": 345, "symmetry": "B2g", "relative_intensity": null, "raman_active": true, "kinetic_energy": "O 97%"}, {"frequency_cm-1": 348, "symmetry": "Au", "relative_intensity": null, "raman_active": false, "kinetic_energy": "O 97%"}, {"frequency_cm-1": 355, "symmetry": "B3u (∥ a)", "relative_intensity": 54, "raman_active": false, "kinetic_energy": "O 92%"}, {"frequency_cm-1": 359, "symmetry": "B2g", "relative_intensity": null, "raman_active": true, "kinetic_energy": "O 95%"}, {"frequency_cm-1": 365, "symmetry": "B2u (∥ b)", "relative_intensity": 0, "raman_active": false, "kinetic_energy": "O 96%", "motion": "stretches In–O"}, {"frequency_cm-1": 367, "symmetry": "Ag", "relative_intensity": null, "raman_active": true, "kinetic_energy": "O 96%", "motion": "stretches In–O"}, {"frequency_cm-1": 368, "symmetry": "B1g", "relative_intensity": null, "raman_active": true, "kinetic_energy": "O 96%"}, {"frequency_cm-1": 383, "symmetry": "B1u (∥ c)", "relative_intensity": 17, "raman_active": false, "kinetic_energy": "O 98%", "motion": "stretches In–O"}, {"frequency_cm-1": 389, "symmetry": "B3g", "relative_intensity": null, "raman_active": true, "kinetic_energy": "O 98%", "motion": "stretches In–O"}, {"frequency_cm-1": 394, "symmetry": "B2g", "relative_intensity": null, "raman_active": true, "kinetic_energy": "O 96%", "motion": "stretches In–O"}, {"frequency_cm-1": 415, "symmetry": "B1u (∥ c)", "relative_intensity": 78, "raman_active": false, "kinetic_energy": "O 93%", "motion": "stretches In–O"}, {"frequency_cm-1": 416, "symmetry": "B1g", "relative_intensity": null, "raman_active": true, "kinetic_energy": "O 97%", "motion": "stretches In–O"}, {"frequency_cm-1": 420, "symmetry": "Ag", "relative_intensity": null, "raman_active": true, "kinetic_energy": "O 98%", "motion": "stretches In–O"}, {"frequency_cm-1": 429, "symmetry": "Au", "relative_intensity": null, "raman_active": false, "kinetic_energy": "O 96%", "motion": "stretches In–O"}, {"frequency_cm-1": 436, "symmetry": "Ag", "relative_intensity": null, "raman_active": true, "kinetic_energy": "O 95%", "motion": "stretches In–O"}, {"frequency_cm-1": 436, "symmetry": "Au", "relative_intensity": null, "raman_active": false, "kinetic_energy": "O 93%", "motion": "stretches In–O"}, {"frequency_cm-1": 437, "symmetry": "B2u (∥ b)", "relative_intensity": 50, "raman_active": false, "kinetic_energy": "O 96%", "motion": "stretches In–O"}, {"frequency_cm-1": 437, "symmetry": "B3u (∥ a)", "relative_intensity": 97, "raman_active": false, "kinetic_energy": "O 93%", "motion": "stretches In–O"}, {"frequency_cm-1": 447, "symmetry": "B2g", "relative_intensity": null, "raman_active": true, "kinetic_energy": "O 94%", "motion": "stretches In–O"}, {"frequency_cm-1": 450, "symmetry": "B3u (∥ a)", "relative_intensity": 0, "raman_active": false, "kinetic_energy": "O 95%", "motion": "stretches In–O"}, {"frequency_cm-1": 452, "symmetry": "B3g", "relative_intensity": null, "raman_active": true, "kinetic_energy": "O 97%", "motion": "stretches In–O"}, {"frequency_cm-1": 453, "symmetry": "B1g", "relative_intensity": null, "raman_active": true, "kinetic_energy": "O 94%", "motion": "stretches In–O"}, {"frequency_cm-1": 455, "symmetry": "B2u (∥ b)", "relative_intensity": 2, "raman_active": false, "kinetic_energy": "O 98%", "motion": "stretches In–O"}, {"frequency_cm-1": 471, "symmetry": "B3u (∥ a)", "relative_intensity": 2, "raman_active": false, "kinetic_energy": "O 98%", "motion": "stretches In–O"}, {"frequency_cm-1": 473, "symmetry": "B1g", "relative_intensity": null, "raman_active": true, "kinetic_energy": "O 98%", "motion": "stretches In–O"}, {"frequency_cm-1": 475, "symmetry": "B3g", "relative_intensity": null, "raman_active": true, "kinetic_energy": "O 96%", "motion": "stretches In–O"}, {"frequency_cm-1": 482, "symmetry": "B1u (∥ c)", "relative_intensity": 12, "raman_active": false, "kinetic_energy": "O 97%", "motion": "stretches In–O"}, {"frequency_cm-1": 486, "symmetry": "Au", "relative_intensity": null, "raman_active": false, "kinetic_energy": "O 97%", "motion": "stretches In–O"}, {"frequency_cm-1": 493, "symmetry": "B2g", "relative_intensity": null, "raman_active": true, "kinetic_energy": "O 97%", "motion": "stretches In–O"}, {"frequency_cm-1": 495, "symmetry": "B1u (∥ c)", "relative_intensity": 0, "raman_active": false, "kinetic_energy": "O 98%", "motion": "stretches In–O"}, {"frequency_cm-1": 508, "symmetry": "Ag", "relative_intensity": null, "raman_active": true, "kinetic_energy": "O 97%", "motion": "stretches In–O"}, {"frequency_cm-1": 515, "symmetry": "B3u (∥ a)", "relative_intensity": 4, "raman_active": false, "kinetic_energy": "O 96%", "motion": "stretches In–O"}, {"frequency_cm-1": 519, "symmetry": "B2u (∥ b)", "relative_intensity": 1, "raman_active": false, "kinetic_energy": "O 97%", "motion": "stretches In–O"}, {"frequency_cm-1": 529, "symmetry": "B3g", "relative_intensity": null, "raman_active": true, "kinetic_energy": "O 96%", "motion": "stretches In–O"}, {"frequency_cm-1": 529, "symmetry": "Au", "relative_intensity": null, "raman_active": false, "kinetic_energy": "O 97%", "motion": "stretches In–O"}, {"frequency_cm-1": 532, "symmetry": "B1u (∥ c)", "relative_intensity": 0, "raman_active": false, "kinetic_energy": "O 97%", "motion": "stretches In–O"}, {"frequency_cm-1": 537, "symmetry": "B1g", "relative_intensity": null, "raman_active": true, "kinetic_energy": "O 98%", "motion": "stretches In–O"}, {"frequency_cm-1": 541, "symmetry": "Ag", "relative_intensity": null, "raman_active": true, "kinetic_energy": "O 94%", "motion": "stretches In–O"}, {"frequency_cm-1": 541, "symmetry": "B2u (∥ b)", "relative_intensity": 20, "raman_active": false, "kinetic_energy": "O 95%", "motion": "stretches In–O"}, {"frequency_cm-1": 552, "symmetry": "B2g", "relative_intensity": null, "raman_active": true, "kinetic_energy": "O 99%", "motion": "stretches In–O"}, {"frequency_cm-1": 559, "symmetry": "B3u (∥ a)", "relative_intensity": 0, "raman_active": false, "kinetic_energy": "O 100%", "motion": "stretches In–O"}, {"frequency_cm-1": 559, "symmetry": "Au", "relative_intensity": null, "raman_active": false, "kinetic_energy": "O 99%", "motion": "stretches In–O"}, {"frequency_cm-1": 560, "symmetry": "B3g", "relative_intensity": null, "raman_active": true, "kinetic_energy": "O 94%", "motion": "stretches In–O"}, {"frequency_cm-1": 565, "symmetry": "Ag", "relative_intensity": null, "raman_active": true, "kinetic_energy": "O 97%", "motion": "stretches In–O"}, {"frequency_cm-1": 586, "symmetry": "B3g", "relative_intensity": null, "raman_active": true, "kinetic_energy": "O 92%", "motion": "stretches In–O"}, {"frequency_cm-1": 591, "symmetry": "B1u (∥ c)", "relative_intensity": 0, "raman_active": false, "kinetic_energy": "O 96%", "motion": "stretches In–O"}, {"frequency_cm-1": 594, "symmetry": "B2g", "relative_intensity": null, "raman_active": true, "kinetic_energy": "O 98%", "motion": "stretches In–O"}, {"frequency_cm-1": 597, "symmetry": "B2u (∥ b)", "relative_intensity": 0, "raman_active": false, "kinetic_energy": "O 90%", "motion": "stretches In–O"}, {"frequency_cm-1": 599, "symmetry": "B1g", "relative_intensity": null, "raman_active": true, "kinetic_energy": "O 98%", "motion": "stretches In–O"}, {"frequency_cm-1": 610, "symmetry": "B3u (∥ a)", "relative_intensity": 0, "raman_active": false, "kinetic_energy": "O 98%", "motion": "stretches In–O"}, {"frequency_cm-1": 613, "symmetry": "Au", "relative_intensity": null, "raman_active": false, "kinetic_energy": "O 98%", "motion": "stretches In–O"}, {"frequency_cm-1": 615, "symmetry": "B1g", "relative_intensity": null, "raman_active": true, "kinetic_energy": "O 99%", "motion": "stretches In–O"}, {"frequency_cm-1": 617, "symmetry": "B2g", "relative_intensity": null, "raman_active": true, "kinetic_energy": "O 99%", "motion": "stretches In–O"}]}, "ground_state": {"method": "r²SCAN", "program": "dft", "energy_above_hull_meV_per_atom": 32, "magnetic_order": "none"}, "notes_on_the_results": {"notes": ["The second strongest line, at 437 cm⁻¹, is 97% as strong as the strongest, so a small error could make them change places.", "The Born charges, as means over directions and each element's atoms, are 3.37 for In and −2.25 for O. A line's dipole needn't follow from the mean Born charges, since their principal values run from −2.64 to −1.71 for O.", "The remaining notes are on the crystal's structure and ground state.", "The crystal lies 32 meV per atom above another structure of this formula, a measured one (COD 2310009) in space group Ia-3."]}, "run_times": {"this_property": ["r²SCAN DFPT Γ-point phonons, permittivity and Born charges with their ground state (40 atoms, 32 k-points, further k-points of its own for the field's response): 6.6 min on 16 vCPUs (Intel Xeon)."]}}